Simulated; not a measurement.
{"formula": "CeOs4P12", "space_group": "Im-3", "property": "the elastic constants, and the bulk, shear and Young's moduli", "method": {"name": "small strains, starting from the crystal as relaxed in PBE", "program": "our DFT code", "run_in": "PBE", "as_run": ["Our DFT code strained the relaxed crystal, in PBE."], "in_general": "The cell is strained slightly along each independent direction, its atoms are relaxed, and the elastic constants are read from the stresses, in the ground state's own method and magnetic order. The moduli are Hill's means for a dense polycrystal at 0 K. They say how a perfect crystal gives at first, and nothing of when it yields or breaks. Our DFT code, VASP or ABINIT gives the forces and stresses, and our own scripts fit the constants to them. Outside our DFT code they also relax the atoms, and they correct VASP's stress for its cutoff."}, "notes": ["Our DFT code strained the relaxed crystal, in PBE."], "values": {"bulk_modulus_in_GPa": 176, "shear_modulus_in_GPa": 120, "Young's_modulus_in_GPa": 293}, "structure": {"cell": {"a": 8.119}, "sites": [["Ce", "2a", 0, 0, 0], ["Os", "8c", 0.25, 0.25, 0.25], ["P", "24g", 0, 0.1433, 0.3549]], "relaxed_in": "PBE", "starting_structure": "a calculated one from the Materials Project"}, "notes_on_the_results": {"notes": ["Elastic constants in GPa (atoms relaxed under strains of about 1%): C₁₁ = 340, C₁₂ = 93.7, C₄₄ = 117.", "A polycrystal, by Hill's mean: bulk modulus 176 GPa, shear modulus 120 GPa, Young's modulus 293 GPa, Poisson's ratio 0.22."]}, "run_times": {"this_calculation": ["Our DFT code, PBE relaxation in a fixed cell for the elastic constants, 2 runs (17 atoms, 10×10×10 k-mesh): 1.7 min (3 steps) and 4.8 min (4 steps) on 16 vCPUs."]}}